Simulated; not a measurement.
{"formula": "La2Zn2Sn3", "space_group": "Cmcm", "property": "plasma frequency and Fermi velocity", "method": {"name": "r²SCAN", "program": "The DFT code and BoltzTraP2 26.3.1", "known_error": "In our tests on 28 metals, its plasma frequencies missed the measured ones by 13% in the median and were mostly too high, most of all in the magnets Fe and FeSn, at 1.7 and 2.6 times the measured."}, "notes": ["BoltzTraP2 interpolated the bands from 1782 irreducible k-points. The sums over the Fermi surface are at 300 K, without spin–orbit coupling. The plasma frequency is Drude's, unscreened. All electrons are taken to have one mean free path λ, which isn't calculated. Correlations that make electrons heavier are left out."], "values": {"plasma_frequency_eV": 2.32, "rms_fermi_velocity_1e5_m_per_s": 4.96, "resistivity_times_mean_free_path_1e-16_ohm_m2": 48.3, "lowest_plasma_frequency_eV": 2.09, "highest_plasma_frequency_eV": 2.71, "resistivity_times_mean_free_path_along_best_axis_1e-16_ohm_m2": 35.7, "resistivity_times_mean_free_path_along_worst_axis_1e-16_ohm_m2": 60.8}, "structure": {"cell": {"a": 4.702, "b": 21.54, "c": 7.18}, "sites": [["La", "4c", 0, 0.0348, 0.25], ["La", "4c", 0, 0.836, 0.25], ["Zn", "8f", 0, 0.3061, 0.5484], ["Sn", "4c", 0, 0.2119, 0.25], ["Sn", "8f", 0, 0.4277, 0.049]], "relaxed_in": "r²SCAN", "starting_structure": "a calculated one from the Alexandria database"}, "ground_state": {"method": "r²SCAN", "program": "dft", "energy_above_hull_meV_per_atom": 66, "magnetic_order": "none"}, "notes_on_the_results": {"notes": ["The plasma frequency is 2.71 eV along a, 2.11 along b and 2.09 along c, with a root mean square of 2.32. On their own k-mesh, these sums have 0.22 states per eV and atom at the Fermi level.", "The resistivity times λ is 35.7 × 10⁻¹⁶ Ω m² along a, 56.4 along c and 60.8 along b, with a harmonic mean of 48.3."]}, "run_times": {"this_property": ["r²SCAN single point with band energies, 9 runs (14 atoms, 120 k-points): from 14 s (bands at 51 k-points) to 3.0 min (bands at 1,782 k-points) on 16 vCPUs (Intel Xeon), summing to 9.6 min.", "BoltzTraP2, band interpolation and Boltzmann transport, 5 runs (14 atoms, 8 bands): from 4 s (51 irreducible k-points) to 15 s (1,782 irreducible k-points) on 4 vCPUs (AMD EPYC), summing to 37 s.", "Together these used 2.6 vCPU-hours."]}}